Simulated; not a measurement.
{"formula": "Li2In2GeSe6", "space_group": "Cc", "property": "an insulator's quasiparticle gap, with spin–orbit coupling", "method": {"name": "G₀W₀ with spin–orbit coupling, starting from the crystal as relaxed in r²SCAN+rVV10", "program": "dft", "run_in": "G₀W₀ with spin–orbit coupling", "as_run": ["G₀W₀ from r²SCAN, by the DFT code, on the structure that r²SCAN+rVV10 relaxed in the DFT code, with the screening's full dependence on frequency and without phonons. Each band edge is then moved as spin–orbit coupling moves it in r²SCAN."], "by_quantity": ["band gap, least direct gap: G₀W₀ from r²SCAN, plus r²SCAN's shift by spin–orbit coupling"], "in_general": "One step of many-body perturbation theory corrects the band edges, usually r²SCAN's. With elements beyond Ni, each then moves as spin–orbit coupling moves it in r²SCAN. Excitons and phonons are left out. On 23 heavy-atom crystals it missed measured gaps by 0.2 eV on average and 0.9 at worst, mostly too wide. Beyond those, CsF's was 0.8 too narrow. Copper's filled d levels make gaps about 1 eV too narrow, probably partly because our basis is incomplete. The DFT code calculates the quasiparticle levels, and r²SCAN's with and without the coupling. Our own scripts extrapolate the first in plane waves and k-points, interpolate them onto the crystal's denser bands, and add the coupling's effect.", "caveats": ["No parameter was fitted to measurement, but r²SCAN is G₀W₀'s usual start here because it came nearest to measured gaps in tests, which may have included this crystal."]}, "notes": ["G₀W₀ from r²SCAN, by the DFT code, on the structure that r²SCAN+rVV10 relaxed in the DFT code, with the screening's full dependence on frequency and without phonons. Each band edge is then moved as spin–orbit coupling moves it in r²SCAN."], "structure": {"cell": {"a": 12.762, "b": 7.449, "c": 12.694, "beta": 110.04}, "sites": [["Li", "4a", 0, 0.1005, 0], ["Li", "4a", 0.211, 0.2947, 0.6676], ["In", "4a", 0.0234, 0.4068, 0.3142], ["In", "4a", 0.3458, 0.0702, 0.0102], ["Ge", "4a", 0.275, 0.2336, 0.2517], ["Se", "4a", 0.0182, 0.2549, 0.4971], ["Se", "4a", 0.1965, 0.2623, 0.0577], ["Se", "4a", 0.2031, 0.9775, 0.3061], ["Se", "4a", 0.2299, 0.4859, 0.3371], ["Se", "4a", 0.3972, 0.2301, 0.6235], ["Se", "4a", 0.4684, 0.2491, 0.3031]], "relaxed_in": "r²SCAN+rVV10", "starting_structure": "a measured one from the Crystallography Open Database"}, "values": {"band_gap_by_G₀W₀_plus_r²SCAN's_shift_by_spin–orbit_coupling_in_eV": 2.66, "least_direct_gap_by_G₀W₀_plus_r²SCAN's_shift_by_spin–orbit_coupling_in_eV": 2.66, "excess_of_the_least_direct_gap_over_the_band_gap_by_G₀W₀_plus_r²SCAN's_shift_by_spin–orbit_coupling_in_eV": 0}, "notes_on_the_results": {"notes": ["Band gap in G₀W₀, with spin–orbit coupling: 2.66 eV, direct, at Γ. Without the coupling the band gap is 2.71 eV. The steps and the error that follow are of that gap.", "In r²SCAN without rVV10, G₀W₀'s two edge states lie 1.65 eV apart. With bare exact exchange in place of r²SCAN's exchange and correlation they would lie 7.6 eV apart, so screening takes back 4.9 eV. The quasiparticles' weights Z are 0.77 at the top and 0.80 at the bottom.", "Convergence: 15 k-points, with the screening and the empty bands cut off at 100 eV, give an unconverged 2.59 eV. Extrapolating the mesh, from 4 and 15 points, changes that by +0.04 eV. Extrapolating the basis, by runs with harder PAW files and cutoffs of up to 260 eV on a coarser mesh, and by a remainder that is fitted to higher cutoffs in small cells, changes it by +0.09 eV. The numerical error is about ±0.06 eV, mostly from the basis."], "on_the_method": {"caveats": ["The numerical error is about ±0.06 eV, mostly from the basis."], "uncertainty_of_the_calculation": {"band gap": "0.06 eV"}}}, "run_times": {"this_calculation": ["G₀W₀@r²SCAN quasiparticle energies with their ground state, 2 runs (22 atoms): 22 s (4 k-points, 1,429 bands, 100 eV screening cutoff) and 31 s (1 k-point, 2,886 bands, 165 eV screening cutoff) on 16 vCPUs.", "G₀W₀@r²SCAN quasiparticle energies with their ground state, 2 runs (22 atoms): 65 s (15 k-points, 1,429 bands, 100 eV screening cutoff) and 2.4 min (1 k-point, 5,554 bands, 260 eV screening cutoff) on 60 vCPUs (AMD EPYC).", "G₀W₀@r²SCAN quasiparticle energies with their ground state, 2 runs (22 atoms, 1 k-point): 20 s (1,429 bands, 100 eV screening cutoff) and 56 s (1,543 bands, 105 eV screening cutoff) on 4 vCPUs (AMD EPYC).", "r²SCAN+rVV10 single point with band energies (22 atoms, 18 k-points, bands at 5 k-points): 9 s on 16 vCPUs (AMD EPYC).", "r²SCAN+rVV10 single point with band energies (22 atoms, 18 k-points, bands at 1 k-point): 15 s on 4 vCPUs (AMD EPYC).", "r²SCAN single point (22 atoms, 18 k-points): 15 s on 4 vCPUs (AMD EPYC).", "r²SCAN single point (22 atoms, 75 k-points): 26 s on 16 vCPUs (Intel Xeon).", "r²SCAN single point with band energies, 2 runs (22 atoms, 18 k-points): 19 s (bands at 15 k-points) and 37 s (bands at 54 k-points) on 16 vCPUs (Intel Xeon).", "r²SCAN single point with band energies, 2 runs (22 atoms, 18 k-points): 15 s (bands at 1 k-point) and 19 s (bands at 5 k-points) on 4 vCPUs (AMD EPYC).", "r²SCAN+SOC single point with band energies (22 atoms, 18 k-points, with a search for the band edges over many further k-points): 52 s on 16 vCPUs (Intel Xeon).", "Together these used 4.5 vCPU-hours."]}}